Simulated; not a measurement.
{"formula": "LiGaSiO4", "space_group": "Pna2_1", "property": "second-order optical susceptibility", "method": {"name": "r²SCAN perturbation theory to third order, for the electrons at low frequency with the ions held", "program": "The DFT code, with our own scripts for the figures over directions", "known_error": "In our tests on 17 crystals with gaps over 1.5 eV in r²SCAN, a main entry was typically 15% from the one measured with infrared light and at worst 3 times it, in NaNO₂, and small entries were far rougher."}, "notes": ["The response has local fields but no excitons, and keeps r²SCAN's own gap, which is about 5.0 eV on its k-mesh, though a mesh can miss the band edges.", "d is half of χ⁽²⁾, in Voigt's notation with x, y and z along a, b and c. Symmetry, and Kleinman's at low frequency, gives the entries that aren't listed, and all change sign in the inverted crystal.", "A powder's d is Kurtz and Perry's root mean square over orientations, which ignores phase matching. The largest d is a size, without its sign.", "Miller's ratio is the powder's d over the cube of the mean linear susceptibility.", "The remaining notes are on the crystal's structure and ground state.", "The gap in r²SCAN is typically 20 to 30% too narrow, by our tests."], "values": {"powder_d_pm_per_V": 0.21, "largest_d_with_pump_and_harmonic_polarised_alike_pm_per_V": 0.27, "light_polarised_for_that_d": "at θ = 60° from z and φ = 90° from x", "d_pm_per_V": {"d32": -0.27, "d33": 0.27, "d31": -0.15}, "refractive_indices_for_light_polarised": {"along a": 1.634, "along b": 1.607, "along c": 1.631}, "miller_ratio_pm_per_V": 0.048}, "structure": {"cell": {"a": 10.106, "b": 6.632, "c": 4.965}, "sites": [["Li", "4a", 0.1486, 0.0096, 0], ["Ga", "4a", 0.1702, 0.5103, 0.0036], ["Si", "4a", 0.0925, 0.2701, 0.5047], ["O", "4a", 0.0651, 0.7333, 0.9389], ["O", "4a", 0.1194, 0.2796, 0.8285], ["O", "4a", 0.1592, 0.0627, 0.3914], ["O", "4a", 0.1682, 0.4613, 0.3678]], "relaxed_in": "r²SCAN", "starting_structure": "a calculated one from the Materials Cloud three-dimensional crystals database, as copied in the data set Massive Atomic Diversity"}, "ground_state": {"method": "r²SCAN", "program": "dft", "energy_above_hull_meV_per_atom": 25, "magnetic_order": "none"}, "notes_on_the_results": {"notes": ["The remaining notes are on the crystal's structure and ground state.", "The crystal lies 25 meV per atom above another structure of this formula, a measured one (COD 8104244) in space group R3."]}, "run_times": {"this_property": ["r²SCAN DFPT Raman tensors and χ⁽²⁾ with their ground state (28 atoms, 24 k-points, further k-points of its own for the field's response): 51 s on 16 vCPUs (AMD EPYC)."]}}